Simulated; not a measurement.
{"formula": "GaCrF5", "space_group": "Immm", "property": "band gap and magnetic moments under pressure", "method": {"name": "r²SCAN+U (U = 1 eV on Cr), from cells of slightly less and more volume with the shape and atoms relaxed, at 0 K", "program": "dft", "known_error": "In our tests of r²SCAN on nine mostly stiff crystals without moments, the gap's dE/d ln V was on average 1.0 eV from the measured one and its dE/dP 7 meV per GPa, though a soft crystal's error per GPa can be many times that, and those tests say nothing of a magnet's slopes."}, "notes": ["The remaining notes are on the crystal's structure and ground state.", "In our tests on five chlorides and bromides, the gap in r²SCAN with a U was up to 1.5 eV too narrow. We have tested no fluoride, whose gap may be several eV too narrow.", "r²SCAN+U can choose the wrong magnetic order, or give one to a crystal that really has none."], "caution": "Some of these results are doubtful; see the notes after them.", "structure": {"cell": {"a": 3.749, "b": 6.281, "c": 7.639}, "sites": [["Ga", "2a", 0, 0, 0], ["Cr", "2c", 0.5, 0.5, 0], ["F", "2b", 0, 0.5, 0.5], ["F", "4g", 0, 0.2997, 0], ["F", "4i", 0, 0, 0.2456]], "relaxed_in": "r²SCAN+U (U = 1 eV on Cr)", "starting_structure": "a calculated one from the Alexandria database"}, "values": {"gap_slope_with_pressure_meV_per_GPa": null, "gap_slope_with_log_volume_eV": null, "least_direct_gap_slope_with_log_volume_eV": null, "log_moment_slope_with_log_volume": null, "hydrostatic_bulk_modulus_GPa": null}, "ground_state": {"method": "r²SCAN+U", "program": "dft", "energy_above_hull_meV_per_atom": 60, "band_gap_eV": 1.86, "magnetic_order": "antiferromagnetic"}, "notes_on_the_results": {"notes": ["Under pressure the cell has a strain that costs next to nothing, so no slope is given.", "Its elastic constants didn't settle whether the structure is mechanically stable, and these results are for it with its symmetry kept."]}, "run_times": {"this_property": ["r²SCAN+U relaxation in a fixed cell, 5 runs (14 atoms, 243 k-points, spin-polarised): from 16 s (3 steps) to 24 s (4 steps) on 16 vCPUs (AMD EPYC), summing to 99 s."]}}